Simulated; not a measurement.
{"step": "N–H + H′₂ → N–H′ + HH′", "site": "a dangling bond on N, backed by two Si", "place": "4.8 Å into the amorphous Si₃N₄ from interface 2, the N face, (000-1), of GaN under Si₃N₄", "stack": "Si₃N₄ on the polar faces of GaN", "series": ["the step X–H + H′₂ → X–H′ + HH′ (X is the site's own atom), at the dangling bonds in a stack of Si₃N₄ on the polar faces of GaN", "X–H + H′₂ → X–H′ + HH′ (X is the site's own atom), at the dangling bond that H180 leaves in a stack of Si₃N₄ on the polar faces of Al₀.₂₅Ga₀.₇₅N, and in stacks of the same bonding, by the channel's share of Al"], "model": "The clean cell has 292 atoms and is 11.5 × 11.5 Å in the plane. It repeats 12 Å of GaN and 11 Å of amorphous Si₃N₄, with no vacuum. In the plane the GaN has r²SCAN's lattice constant (a = 3.184 Å). The film is one small network of about 3.0 g/cm³, which stands in for the glass. 10% of its atoms are H, which its band edges and permittivity leave out. Interface 1 has 13 Ga–N bonds to the film. Interface 2 has seven N–Si bonds to the film, with three threefold N atoms left unbonded to it. Both faces' bonding was chosen by counting electrons, to fill every bond and to offset the crystal's polarisation. In r²SCAN the highest filled level, which lies mostly on N in the film, is 0.4 eV over the channel's valence edge. The cell has one twofold N atom, five fourfold N atoms and one fivefold Si atom. The cell is one of 48 networks that were annealed by switching bonds under a model of springs, with 21 H atoms on chosen sorts of site. The learned potential PET-MAD relaxed the lowest, and r²SCAN chose among eight for a low energy, a clean gap, a small field in the channel and a usual density. The cell was aged until 47 anneals and pushes with PET-MAD proposed nothing that r²SCAN put 0.01 eV lower. r²SCAN then relaxed its atoms and its period. A real interface has many local structures, and this is only one.", "method": "Plane-wave PAW DFT in our DFT code, with waves that fade out about a cutoff of 510 eV and end at 561, the one k-point (¼, ¼, ¼) and 0.01 eV of Gaussian smearing. A model of springs sketched routes for this step, with its possible partners and the sides from which they meet. A learned potential followed those, and proposed 2 routes. The meta-GGA r²SCAN took a single point at each one's top, and relaxed the ends of each, with all atoms free in a fixed lattice. It ran a climbing-image nudged elastic band of five inner images on 2 of them, and the one with about the lowest top is given, with a preference for the named bonds and for low ends. The screened hybrid HSE06 then relaxed that route's ends and band again. The values in the double range-separated hybrid HISS are single points on HSE06's structures. The values in r²SCAN+rVV10 and the GGA RPBE are single points on r²SCAN's structures. The periodic images of each stage's fitted dipole are removed by this study's own model of layered dielectrics. Every functional's start, top and end were solved with a search for lower electronic states. This is one step at one site of one model, and another mechanism can be lower. The energies have no vibrations, tunnelling or temperature.", "known_errors": "Against 10 measured activation energies of H₂'s reaction with dangling bonds and of the H's loss, with zero-point terms, HSE06 was 0.35 eV off on average (16% of their size). That missed our marks, but beat predicting no change between like cases. The others' mean misses were: HISS 0.36 eV (17%), r²SCAN 0.39 eV (18%). At the Si and Ge of a channel, its barriers counted from H₂ in the gas were on average 0.33 eV too low (21%), and its energies to free an H atom 0.48 eV too high (18%). Some of the measured barriers count from H₂ dissolved in the oxide, which could move that first error by 0.1 eV (6%) either way. Those are all in Si, SiGe, SiC or SiO₂, and no other material's, passivant's or step's energy was checked. In 162 cases drawn at random, a wider search from another seed found a top over 0.1 eV lower in r²SCAN for 11, by up to 1.05 eV (65% of its barrier). In 124 cases, VASP's r²SCAN barrier on the same structures differed by 0.01 eV on average (0.9%).", "notes": ["In HSE06 the path passes a well of at least 0.73 eV, so it is more than one step, and only one of its tops was climbed.", "In r²SCAN the path passes a well of at least 0.70 eV, so it is more than one step, and only one of its tops was climbed.", "In HSE06, HISS, r²SCAN, r²SCAN+rVV10 and RPBE the top has spin or a change of bonds elsewhere in the stack. Its energy then depends on this thin cell, so no barrier or reaction energy uses it."], "conventions": "The reaction energy is the end's less the start's. Each is this route's own local minimum, with the reactants or the products side by side, and their lowest form can lie well under it. Atoms keep their numbers in the clean stack, but for added ones and the site's own H, which follow those, and z runs across the layers. Each near atom is given in one periodic image, so a bond may cross the cell's edge. An IAO charge is an atom's charge in our DFT code's intrinsic atomic orbitals.", "bonds_in_HSE06": {"broken": ["N179–H293", "H294–H295"], "formed": ["N179–H294", "H293–H295"]}, "reaction_energy_eV": {"HSE06": 0.0, "HISS": 0.0, "r²SCAN": 0.0, "r²SCAN+rVV10": 0.0, "RPBE": 0.0}, "eV over the neutral passivated site alone and H₂ in the gas": {"start": {"HSE06": 0.65, "HISS": 0.57, "r²SCAN": 0.6, "r²SCAN+rVV10": 0.48, "RPBE": 1.01}, "end": {"HSE06": 0.65, "HISS": 0.57, "r²SCAN": 0.6, "r²SCAN+rVV10": 0.48, "RPBE": 1.01}}, "agreement_of_the_functionals": {"all_give_the_reaction_energy_one_sign": true}, "paths": {"HSE06": {"distance_along_it_angstrom": [0.0, 1.09, 2.66, 4.28, 5.35, 6.86, 8.5], "uncorrected_energy_eV": [0.0, 0.01, 1.25, 0.46, 0.47, 1.19, 0.0], "lengths_angstrom": {"N179–H293": [1.02, 1.02, 1.07, 2.16, 2.78, 2.46, 2.66], "N179–H294": [2.68, 2.62, 2.43, 2.85, 2.1, 1.05, 1.02], "H293–H295": [1.83, 1.72, 2.26, 1.94, 1.91, 0.94, 0.74], "H294–H295": [0.74, 0.74, 1.12, 1.98, 1.91, 2.17, 1.82]}}, "r²SCAN": {"distance_along_it_angstrom": [0.0, 1.14, 2.65, 4.3, 5.38, 6.91, 8.55], "uncorrected_energy_eV": [0.0, 0.04, 1.2, 0.42, 0.43, 1.13, 0.0], "lengths_angstrom": {"N179–H293": [1.02, 1.02, 1.09, 2.17, 2.77, 2.43, 2.68], "N179–H294": [2.68, 2.6, 2.4, 2.86, 2.09, 1.06, 1.02], "H293–H295": [1.84, 1.69, 2.22, 1.95, 1.93, 0.92, 0.74], "H294–H295": [0.74, 0.74, 1.11, 2.01, 1.9, 2.12, 1.83]}}}, "hydrogen's_vibrations_in_r²SCAN": {"moving_atoms_with_all_others_held": ["H293", "H294", "H295"], "harmonic_modes_per_cm": {"start": [223, 343, 461, 592, 621, 707, 1179, 3363, 4438], "top": ["341i", 611, 803, 1062, 1257, 1352, 1400, 1623, 2230], "end": [223, 342, 458, 589, 620, 707, 1178, 3364, 4440]}, "zero_point_energy_to_add_eV": {"barrier": {"H": -0.098, "D": -0.07}, "reverse_barrier": {"H": -0.098, "D": -0.069}, "reaction_energy": {"H": 0.0, "D": 0.0}}}, "electrons_in_HSE06": {"gap of GaN, eV": 3.21, "start": {"iao_charges": {"H293": 0.32, "H294": -0.01, "H295": 0.01, "N179": -1.02}}, "top": {"iao_charges": {"H293": 0.28, "H294": -0.37, "H295": 0.23, "N179": -1.04}}, "end": {"iao_charges": {"H293": 0.01, "H294": 0.32, "H295": -0.01, "N179": -1.02}}}, "ends_in_HSE06": {"start": [{"atom": "H293", "bonds_angstrom": {"N179": 1.015}}, {"atom": "H294", "bonds_angstrom": {"H295": 0.74}}, {"atom": "H295", "bonds_angstrom": {"H294": 0.74}}, {"atom": "N179", "bonds_angstrom": {"H293": 1.015, "Si226": 1.704, "Si210": 1.728}, "bond_angles_degrees": [103.8, 112.0, 141.9]}], "end": [{"atom": "H293", "bonds_angstrom": {"H295": 0.74}}, {"atom": "H294", "bonds_angstrom": {"N179": 1.015}}, {"atom": "H295", "bonds_angstrom": {"H293": 0.74}}, {"atom": "N179", "bonds_angstrom": {"H294": 1.015, "Si226": 1.703, "Si210": 1.728}, "bond_angles_degrees": [103.7, 112.0, 141.9]}]}, "near_atoms_in_HSE06_angstrom": {"start": {"H295": [0.1, 1.32, 1.04], "H294": [0.34, 0.78, 0.59], "N278": [-0.45, -0.48, -1.25], "H178": [-1.42, 0.14, 0.56], "H293": [1.09, 0.3, 2.19], "Si231": [1.13, -0.14, -1.81], "N177": [-2.13, 0.44, 1.22], "N280": [2.39, 0.0, -0.6], "N270": [-0.87, -1.73, 1.67], "N169": [1.54, 2.52, -0.79], "N179": [1.98, 0.36, 2.67], "Si199": [2.91, 1.62, -0.34], "H170": [1.35, 3.28, -0.17], "N257": [0.68, 2.59, 2.88], "Si210": [2.38, 2.04, 2.57], "Si226": [2.67, -1.17, 2.94], "N235": [-1.31, 0.63, 3.84], "N277": [3.62, -1.54, 1.5], "N264": [3.36, 2.36, 1.11], "N282": [1.71, -2.64, 3.0], "H166": [-0.88, 4.18, 1.35], "Si189": [-0.59, 2.19, 3.94], "N251": [3.29, -0.93, 4.66]}, "top, those over 0.1 Å from the start": {"H295": [0.0, 0.0, 0.0], "H294": [0.23, 0.57, 0.93], "N278": [-0.19, -0.4, -1.09], "H178": [-1.11, 0.59, 0.99], "H293": [1.17, 0.34, 1.9], "Si231": [1.3, -0.12, -1.85], "N280": [2.51, 0.01, -0.63]}, "end, those over 0.1 Å from the start": {"H295": [0.34, 0.77, 0.6], "H294": [1.09, 0.3, 2.19], "H293": [0.1, 1.32, 1.03]}}, "other_routes_in_r²SCAN": ["Its top lies 1.29 eV over the given one's, and in it Si201–N278 also breaks, H160–Si201 also forms, N278–H295 also forms, H293–H294 also forms, N179–H294 doesn't change as named and H293–H295 doesn't change as named."], "run_times": ["r²SCAN relaxation in our DFT code (292 atoms): 60 s on 16 vCPUs (AMD EPYC).", "r²SCAN single point with a search for lower states in our DFT code, 4 runs (292 to 294 atoms): 124 to 403 s each on 16 vCPUs (AMD EPYC, Intel Xeon).", "sketches of the reaction's routes from a model of springs: 4 s on 2 vCPUs (AMD EPYC).", "searches for saddles and their ends with a learned potential, and not DFT (294 atoms): 39 s on one shared H100.", "r²SCAN single point in our DFT code, 2 runs (294 atoms): 48 to 72 s each on 16 vCPUs (AMD EPYC, Intel Xeon).", "r²SCAN relaxation of a reaction's end in our DFT code, 4 runs (294 atoms): 217 to 1,400 s each on 16 vCPUs (AMD EPYC, AMD EPYC 9755, Intel Xeon).", "r²SCAN elastic band in our DFT code, 2 runs (294 atoms): 1,697 to 2,407 s each on 16 vCPUs (AMD EPYC, Intel Xeon).", "HSE06 relaxation in our DFT code (292 atoms): 520 s on 16 vCPUs (AMD EPYC).", "HSE06 single point with a search for lower states in our DFT code (292 atoms): 599 s on 32 vCPUs (AMD EPYC).", "HSE06 relaxation of a reaction's end in our DFT code, 2 runs (294 atoms): 861 to 1,161 s each on 16 vCPUs (Intel Xeon).", "HSE06 elastic band in our DFT code (294 atoms): 13,599 s on 32 vCPUs (Intel Xeon).", "HSE06 single point with a search for lower states in our DFT code, 3 runs (294 atoms): 39 to 41 s each on one H100.", "HISS single point with a search for lower states in our DFT code, 3 runs (294 atoms): 54 to 73 s each on one H100.", "HISS single point with a search for lower states in our DFT code (292 atoms): 620 s on 32 vCPUs (AMD EPYC).", "RPBE single point with a search for lower states in our DFT code, 4 runs (292 to 294 atoms): 113 to 298 s each on 16 vCPUs (AMD EPYC, Intel Xeon).", "r²SCAN+rVV10 single point with a search for lower states in our DFT code, 4 runs (292 to 294 atoms): 130 to 332 s each on 16 vCPUs (AMD EPYC, Intel Xeon).", "r²SCAN displacements of hydrogen in our DFT code, 3 runs (294 atoms): 472 to 701 s each on 16 vCPUs (AMD EPYC, Intel Xeon)."]}